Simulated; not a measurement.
{"formula": "LiAg2IrCl8", "space_group": "P2/m", "property": "band gap", "method": {"name": "HSE06, without phonons or spin–orbit coupling", "program": "dft", "known_error": "In our tests HSE06 left no gap in two magnets that are measured to have one of about 1 eV or more."}, "notes": ["The calculation keeps the crystal's symmetry, so it could miss a gap that needs orbitals or charges to order, or atoms to pair.", "Spin–orbit coupling, which is left out, can open a gap in a partly filled 4d or 5d shell.", "An atomic sphere holds only a third to three quarters of a 4d or 5d ion's spin.", "The remaining notes are on the crystal's structure and ground state.", "Without a U, r²SCAN+rVV10 can turn an insulating oxide or halide with moments into a metal.", "r²SCAN+rVV10 can give a metal moments that are too large, or that the real one lacks, and can choose the wrong order."], "caution": "The crystal's structure or ground state is in some doubt; see the notes after the results.", "values": {"band_gap_eV": 0.0, "sizes_of_the_largest_moments_within_atomic_spheres_μB": {"Ag": 0.32, "Ir": 0.24, "Cl": 0.23}}, "structure": {"cell": {"a": 5.994, "b": 7.283, "c": 6.63, "beta": 113.98}, "sites": [["Li", "1a", 0, 0, 0], ["Ag", "2k", 0, 0.2373, 0.5], ["Ir", "1b", 0, 0.5, 0], ["Cl", "2m", 0.2448, 0, 0.7695], ["Cl", "2n", 0.2154, 0.5, 0.7787], ["Cl", "4o", 0.2574, 0.2721, 0.2236]], "relaxed_in": "r²SCAN+rVV10", "starting_structure": "a calculated one from the Alexandria database"}, "ground_state": {"method": "r²SCAN+rVV10", "program": "dft", "energy_above_hull_meV_per_atom": 11, "band_gap_eV": 0.0, "band_gap_with_spin_orbit_eV": 0.0, "magnetic_order": "antiferromagnetic", "kind_of_order_is_decided_in_this_method": false}, "notes_on_the_results": {"notes": ["The bands touch, cross or nearly do, so any gap is under 0.05 eV.", "The band edges aren't followed once the gap has closed, so how far the bands overlap or have crossed is unknown.", "The remaining notes are on the crystal's structure and ground state.", "The magnetic order is undecided, since the lowest states are too close to rank with confidence.", "Spin–orbit coupling takes the ground state's largest spin moment from 0.27 to 0.17 μB."]}, "run_times": {"this_property": ["HSE06 single point with band energies (24 atoms, 36 k-points, bands at 11 k-points, spin-polarised): 1.9 min on 32 vCPUs (Intel Xeon).", "PBEsol+U single point (24 atoms, 6 k-points, spin-polarised): 8 s on 4 vCPUs (Intel Xeon).", "HSE06 single point (24 atoms, 36 k-points, spin-polarised): 1.7 min on 32 vCPUs (Intel Xeon).", "Together these used 1.9 vCPU-hours."]}}